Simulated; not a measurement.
{"formula": "Ca5Cu2In", "space_group": "I4/mcm", "property": "Bader charges", "method": {"name": "r²SCAN, with Bader's analysis of the density", "program": "our DFT code", "known_error": "In our tests on over 100 crystals, our DFT code's and VASP's mean charges of an element differed by 0.01 e in the median, and by about 0.3 e at most, in perchlorates, where our DFT code's match a calculation with all the electrons."}, "notes": ["Sites are numbered by element in the order of the structure's list, and are given only where an element's atoms differ by 0.05 e or more.", "A Bader charge is not an oxidation state: in a salt it's usually smaller, and in an alloy it also counts how the atoms share the space.", "Our own script averages the atoms' charges, and gives any maximum of the density on a bond between two like atoms of a non-metal or metalloid to those atoms.", "Electrons between the atoms, as in an electride, count as an atom's unless the density has a maximum there."], "structure": {"cell": {"a": 7.898, "c": 14.733}, "sites": [["Ca", "4c", 0, 0, 0], ["Ca", "16l", 0.1729, 0.6729, 0.1397], ["Cu", "8h", 0.3913, 0.8913, 0], ["In", "4a", 0, 0, 0.25]], "relaxed_in": "r²SCAN", "starting_structure": "a calculated one from the Alexandria database"}, "values": {"mean_charges_e": {"Ca": 1.26, "Cu": -1.71, "In": -2.89}, "charges_of_unlike_sites_e": {"Ca1": 1.2, "Ca2": 1.28}, "mean_basin_volumes_Å3": {"Ca": 17.7, "Cu": 37.2, "In": 67.0}}, "ground_state": {"method": "r²SCAN", "program": "our DFT code", "energy_above_hull_meV_per_atom": 6, "magnetic_order": "none"}, "run_times": {"this_property": ["Our DFT code, r²SCAN single point with Bader charges (16 atoms, 200 k-points): 54 s on 4 vCPUs (Intel Xeon)."]}}